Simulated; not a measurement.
{"series": "Cr adatoms at steps of Ir", "what_changes": "the step", "about": "These values are gathered from the members' own records, and the series may have further members that aren't given here. A pair of members is compared in the methods that have both. The methods disagree on it if two put it in opposite orders, each by more than any stated margin, and it's otherwise too close to tell if one is within that margin. Signs are counted likewise. A percentage is null where the mean size is within the margin. Agreement between methods doesn't show that they're right.", "quantities": [{"quantity": "barrier for hopping along the step's foot, in eV", "methods_and_checks": ["Plane-wave PAW in the DFT code. Sites and paths were searched on a learned potential that was corrected to each member's first method, and were converged in every semilocal one, while any hybrid's values are single points. The steps lie only four to six rows apart, and wider terraces weren't tried. That, the slab's thinness and its k-mesh can each move a small value by a large part of itself. A barrier for hopping is the highest saddle on the lowest route that was found from the adatom's lowest site to a copy of it, less that site's energy. Against 5 measured barriers along steps, r²SCAN+rVV10's median error is 35% (0.27 eV), and against 10 measured Ehrlich–Schwoebel barriers it is 0.15 eV (120% of their mean size), with 0.68 eV the worst. PBEsol's are 39% and 136%, and RPBE's 30% and 98%. Always guessing the median measured value would err by 18% and 0.05 eV (44%), so both miss our marks. It was noticed afterwards that one measured descent probably counts from a trap at the step's brink. Counted so, r²SCAN+rVV10's median error falls to 0.10 eV (85%), which still misses. Real steps have kinks, at which descent can be easier."], "members": [{"member": "a B step (with a triangular microfacet) of Ir(111)", "note": "Its own record lists a doubt.", "r²SCAN+rVV10": 0.406, "PBEsol": 0.372, "RPBE": 0.335}, {"member": "a close-packed step of Ir(100)", "r²SCAN+rVV10": 0.609, "PBEsol": 0.781, "RPBE": 0.628}, {"member": "an A step (with a square microfacet) of Ir(111)", "r²SCAN+rVV10": 0.594, "PBEsol": 0.764, "RPBE": 0.628}], "agreement": {"margin": 0.02, "all methods": {"on_each_member's_sign": {"agree": 3, "disagree": 0}, "on_each_pair's_order": {"agree": 2, "disagree": 0, "too_close_to_tell": 1}}, "PBEsol against r²SCAN+rVV10": {"on_each_member's_sign": {"agree": 3, "disagree": 0}, "on_each_pair's_order": {"agree": 2, "disagree": 0, "too_close_to_tell": 1}, "mean_difference": 0.103, "mean_absolute_difference_as_percent_of_the_mean_size": 23.4, "mean_absolute_difference_in_changes_between_members_as_percent_of_their_mean_size": 101.5}, "RPBE against r²SCAN+rVV10": {"on_each_member's_sign": {"agree": 3, "disagree": 0}, "on_each_pair's_order": {"agree": 2, "disagree": 0, "too_close_to_tell": 1}, "mean_difference": -0.006, "mean_absolute_difference_as_percent_of_the_mean_size": 7.7, "mean_absolute_difference_in_changes_between_members_as_percent_of_their_mean_size": 51.7}}}, {"quantity": "Ehrlich–Schwoebel barrier, by a hop, in eV", "methods_and_checks": ["Plane-wave PAW in the DFT code. Sites and paths were searched on a learned potential that was corrected to each member's first method, and were converged in every semilocal one, while any hybrid's values are single points. The steps lie only four to six rows apart, and wider terraces weren't tried. That, the slab's thinness and its k-mesh can each move a small value by a large part of itself. An Ehrlich–Schwoebel barrier is the descent's saddle less that of the terrace's hop. Against 5 measured barriers along steps, r²SCAN+rVV10's median error is 35% (0.27 eV), and against 10 measured Ehrlich–Schwoebel barriers it is 0.15 eV (120% of their mean size), with 0.68 eV the worst. PBEsol's are 39% and 136%, and RPBE's 30% and 98%. Always guessing the median measured value would err by 18% and 0.05 eV (44%), so both miss our marks. It was noticed afterwards that one measured descent probably counts from a trap at the step's brink. Counted so, r²SCAN+rVV10's median error falls to 0.10 eV (85%), which still misses. Real steps have kinks, at which descent can be easier."], "members": [{"member": "a B step (with a triangular microfacet) of Ir(111)", "note": "Its own record lists a doubt.", "r²SCAN+rVV10": 0.298, "PBEsol": 0.148, "RPBE": 0.176}, {"member": "an A step (with a square microfacet) of Ir(111)", "r²SCAN+rVV10": 0.265, "PBEsol": 0.203, "RPBE": 0.166}], "agreement": {"margin": 0.02, "all methods": {"on_each_member's_sign": {"agree": 2, "disagree": 0}, "on_each_pair's_order": {"agree": 0, "disagree": 1}}, "PBEsol against r²SCAN+rVV10": {"on_each_member's_sign": {"agree": 2, "disagree": 0}, "on_each_pair's_order": {"agree": 0, "disagree": 1}, "mean_difference": -0.106, "mean_absolute_difference_as_percent_of_the_mean_size": 37.7, "mean_absolute_difference_in_changes_between_members_as_percent_of_their_mean_size": 266.7}, "RPBE against r²SCAN+rVV10": {"on_each_member's_sign": {"agree": 2, "disagree": 0}, "on_each_pair's_order": {"agree": 0, "disagree": 0, "too_close_to_tell": 1}, "mean_difference": -0.111, "mean_absolute_difference_as_percent_of_the_mean_size": 39.3, "mean_absolute_difference_in_changes_between_members_as_percent_of_their_mean_size": 69.7}}}, {"quantity": "Ehrlich–Schwoebel barrier, by exchange, in eV", "methods_and_checks": ["Plane-wave PAW in the DFT code. Sites and paths were searched on a learned potential that was corrected to each member's first method, and were converged in every semilocal one, while any hybrid's values are single points. The steps lie only four to six rows apart, and wider terraces weren't tried. That, the slab's thinness and its k-mesh can each move a small value by a large part of itself. An Ehrlich–Schwoebel barrier is the descent's saddle less that of the terrace's hop. Against 5 measured barriers along steps, r²SCAN+rVV10's median error is 35% (0.27 eV), and against 10 measured Ehrlich–Schwoebel barriers it is 0.15 eV (120% of their mean size), with 0.68 eV the worst. PBEsol's are 39% and 136%, and RPBE's 30% and 98%. Always guessing the median measured value would err by 18% and 0.05 eV (44%), so both miss our marks. It was noticed afterwards that one measured descent probably counts from a trap at the step's brink. Counted so, r²SCAN+rVV10's median error falls to 0.10 eV (85%), which still misses. Real steps have kinks, at which descent can be easier."], "members": [{"member": "a B step (with a triangular microfacet) of Ir(111)", "note": "Its own record lists a doubt.", "r²SCAN+rVV10": 0.812, "PBEsol": 0.49, "RPBE": 0.596}, {"member": "a close-packed step of Ir(100)", "r²SCAN+rVV10": 0.823, "PBEsol": 0.49, "RPBE": 0.529}, {"member": "an A step (with a square microfacet) of Ir(111)", "r²SCAN+rVV10": 0.843, "PBEsol": 0.525, "RPBE": 0.562}], "agreement": {"margin": 0.02, "all methods": {"on_each_member's_sign": {"agree": 3, "disagree": 0}, "on_each_pair's_order": {"agree": 0, "disagree": 1, "too_close_to_tell": 2}}, "PBEsol against r²SCAN+rVV10": {"on_each_member's_sign": {"agree": 3, "disagree": 0}, "on_each_pair's_order": {"agree": 1, "disagree": 0, "too_close_to_tell": 2}, "mean_difference": -0.324, "mean_absolute_difference_as_percent_of_the_mean_size": 39.3, "mean_absolute_difference_in_changes_between_members_as_percent_of_their_mean_size": 48.4}, "RPBE against r²SCAN+rVV10": {"on_each_member's_sign": {"agree": 3, "disagree": 0}, "on_each_pair's_order": {"agree": 0, "disagree": 1, "too_close_to_tell": 2}, "mean_difference": -0.264, "mean_absolute_difference_as_percent_of_the_mean_size": 31.9, "mean_absolute_difference_in_changes_between_members_as_percent_of_their_mean_size": 251.6}}}, {"quantity": "energy at the step's foot, from the terrace, in eV", "methods_and_checks": ["Plane-wave PAW in the DFT code. Sites and paths were searched on a learned potential that was corrected to each member's first method, and were converged in every semilocal one, while any hybrid's values are single points. The steps lie only four to six rows apart, and wider terraces weren't tried. That, the slab's thinness and its k-mesh can each move a small value by a large part of itself. It is negative where the step's foot binds the adatom more strongly than the terrace does. It wasn't checked against measurements."], "members": [{"member": "a B step (with a triangular microfacet) of Ir(111)", "note": "Its own record lists a doubt.", "r²SCAN+rVV10": -0.738, "PBEsol": -0.784, "RPBE": -0.61}, {"member": "a close-packed step of Ir(100)", "r²SCAN+rVV10": -0.392, "PBEsol": -0.389, "RPBE": -0.335}, {"member": "an A step (with a square microfacet) of Ir(111)", "r²SCAN+rVV10": -1.198, "PBEsol": -1.276, "RPBE": -1.072}], "agreement": {"margin": 0.02, "all methods": {"on_each_member's_sign": {"agree": 3, "disagree": 0}, "on_each_pair's_order": {"agree": 3, "disagree": 0}}, "PBEsol against r²SCAN+rVV10": {"on_each_member's_sign": {"agree": 3, "disagree": 0}, "on_each_pair's_order": {"agree": 3, "disagree": 0}, "mean_difference": -0.0403, "mean_absolute_difference_as_percent_of_the_mean_size": 5.5, "mean_absolute_difference_in_changes_between_members_as_percent_of_their_mean_size": 10.0}, "RPBE against r²SCAN+rVV10": {"on_each_member's_sign": {"agree": 3, "disagree": 0}, "on_each_pair's_order": {"agree": 3, "disagree": 0}, "mean_difference": 0.104, "mean_absolute_difference_as_percent_of_the_mean_size": 13.4, "mean_absolute_difference_in_changes_between_members_as_percent_of_their_mean_size": 8.8}}}, {"quantity": "adsorption energy at the step's foot, in eV", "methods_and_checks": ["Plane-wave PAW in the DFT code. Sites and paths were searched on a learned potential that was corrected to each member's first method, and were converged in every semilocal one, while any hybrid's values are single points. The steps lie only four to six rows apart, and wider terraces weren't tried. That, the slab's thinness and its k-mesh can each move a small value by a large part of itself. An adsorption energy is from the clean slab and the free atom, and is negative where the atom binds. Against 26 measured adsorption energies of metal atoms, nearly all on metals, r²SCAN+rVV10's median error is 26% (0.53 eV; always guessing the measured median gives 15%), and it binds too strongly in 21. That misses our mark of 10%."], "members": [{"member": "a B step (with a triangular microfacet) of Ir(111)", "note": "Its own record lists a doubt.", "r²SCAN+rVV10": -4.274, "PBEsol": -4.663, "RPBE": -3.669}, {"member": "a close-packed step of Ir(100)", "r²SCAN+rVV10": -4.721, "PBEsol": -5.16, "RPBE": -4.113}, {"member": "an A step (with a square microfacet) of Ir(111)", "r²SCAN+rVV10": -4.715, "PBEsol": -5.127, "RPBE": -4.102}], "agreement": {"margin": 0.02, "all methods": {"on_each_member's_sign": {"agree": 3, "disagree": 0}, "on_each_pair's_order": {"agree": 2, "disagree": 0, "too_close_to_tell": 1}}, "PBEsol against r²SCAN+rVV10": {"on_each_member's_sign": {"agree": 3, "disagree": 0}, "on_each_pair's_order": {"agree": 2, "disagree": 0, "too_close_to_tell": 1}, "mean_difference": -0.413, "mean_absolute_difference_as_percent_of_the_mean_size": 9.0, "mean_absolute_difference_in_changes_between_members_as_percent_of_their_mean_size": 11.2}, "RPBE against r²SCAN+rVV10": {"on_each_member's_sign": {"agree": 3, "disagree": 0}, "on_each_pair's_order": {"agree": 2, "disagree": 0, "too_close_to_tell": 1}, "mean_difference": 0.609, "mean_absolute_difference_as_percent_of_the_mean_size": 13.3, "mean_absolute_difference_in_changes_between_members_as_percent_of_their_mean_size": 1.8}}}]}